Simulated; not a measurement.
{"formula": "Tl5Nb2S4Cl9", "space_group": "Immm", "property": "vacancy", "of": {"defect": "Cl vacancy", "charge": 0}, "method": {"name": "r²SCAN+rVV10 supercell, relaxed in a fixed cell", "program": "dft", "known_error": "In 25 pure metals the vacancy's energy was 0.3 eV from the measured one on average and up to 1.1 eV off, and five vacancies other than O's in compounds with a gap were 0.2 to 1.1 eV too low; no alloy or metallic compound was checked, and of magnetic compounds only two oxides, whose O vacancies were 0.3 and 0.9 eV too high."}, "notes": ["Only the neutral defect was calculated, though in a crystal with a gap a charged one may cost less.", "An element's sites are numbered in the order in which the structure lists them.", "The values leave out spin–orbit coupling.", "The remaining notes are on the crystal's structure and ground state.", "The gap in r²SCAN+rVV10 is typically 20 to 30% too narrow, by our tests."], "values": {"formation_energy_with_its_atom_put_in_its_element_eV": null, "element_as": null, "change_of_net_moment_muB": null}, "structure": {"cell": {"a": 6.939, "b": 9.411, "c": 15.686}, "sites": [["Tl", "2a", 0, 0, 0], ["Tl", "8l", 0, 0.2834, 0.3343], ["Nb", "4j", 0.5, 0, 0.4079], ["S", "8n", 0.2558, 0.3932, 0], ["Cl", "2b", 0, 0.5, 0.5], ["Cl", "8l", 0, 0.2343, 0.1379], ["Cl", "8m", 0.2525, 0, 0.2891]], "relaxed_in": "r²SCAN+rVV10", "starting_structure": "a calculated one from the Materials Project"}, "ground_state": {"method": "r²SCAN+rVV10", "program": "dft", "energy_above_hull_meV_per_atom": 0, "magnetic_order": "none"}, "notes_on_the_results": {"notes": ["Its energy isn't settled. Of the 59 atoms over 5.0 Å away, it moves 2 by more than the 0.5 Å that is allowed. The largest such move is Cl's 0.71 Å, so the supercell may be too small for it, or the crystal unstable. In a supercell of 80 atoms that repeats every 11.7 Å, the calculation gave 2.78 eV for the vacancy on Cl2, against Cl₂ molecules. The vacancy is set against the supercell relaxed without it, which lies 0.08 eV under the undistorted crystal. The cell's net moment changed by 1.00 μB. A lone vacancy's energy in this crystal may be very different, so nothing here counts as a value. A learned potential (PET-OMat) gave DFT its first guess."]}, "run_times": {"this_property": ["The learned potential PET-OMat, relaxations of a supercell with a vacancy (79 atoms, 3 defect positions): 3.0 min on 16 vCPUs (AMD EPYC).", "r²SCAN+rVV10 relaxation in a fixed cell, 14 runs (4 k-points): from 17 s (79 atoms, 6 steps) to 2.3 min (79 atoms, spin-polarised, 10 steps) on 16 vCPUs (AMD EPYC), summing to 14 min.", "r²SCAN+rVV10 single point, 23 runs: from 12 s (79 atoms, 4 k-points) to 80 s (79 atoms, 8 k-points, spin-polarised) on 16 vCPUs (AMD EPYC), summing to 13 min.", "r²SCAN+rVV10 single point (20 atoms, 32 k-points): 18 s on 4 vCPUs (AMD EPYC).", "Together these used 8.1 vCPU-hours.", "Its runs, timed or not, include those on the perfect crystal, but not any shared ones behind its element's energy."]}}